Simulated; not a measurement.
{"formula": "Ca6Sn2NF", "space_group": "Fm-3m", "property": "lattice thermal conductivity", "of": {"temperature_K": 300}, "method": {"name": "the phonons' Boltzmann equation with three-phonon, four-phonon and isotope scattering, and wave-like tunnelling between branches, on forces from r²SCAN", "program": "The DFT code, phono3py 4.13 and FourPhonon 1.3, with our own scripts for the force constants", "known_error": "In our test of r²SCAN near 300 K on 44 crystals that are bonded in three dimensions, it lay typically 13% above single crystals' measured values and 50% above polycrystals', and one in ten was off by a factor of 2."}, "notes": ["The crystal is taken as perfectly ordered, and any mixing of its elements on one kind of site, as in a solid solution, would usually lower the conductivity, and greatly if their masses differ widely.", "The conductivity is a mean over directions, for the perfect lattice as it is at 0 K, whether or not that survives to this temperature.", "The force constants were fitted to the forces in 52 randomly displaced supercells, with Born charges found by perturbation theory with r²SCAN.", "The strongest bonds set the cubic forces' share, which says little of a loosely held atom.", "The carriers' medians are weighted by the heat that each mode carries, and that of the free path needn't be the product of the other two. These medians follow whichever modes still carry the heat, so more scattering can raise them.", "Branches are counted from the lowest at each wavevector.", "The phonons' mesh has 729 wavevectors, and a listed mode's share of the heat is that of all its equivalent wavevectors together. The modes nearest Γ also stand for the longer waves that the mesh misses, so their shares, and those of the lowest frequencies, depend on the mesh. The four-phonon rates are sampled at random, so the lifetime and share of a mode that is scattered mostly that way can be far off.", "Tunnelling between branches is in the conductivity, and is left out of the shares of the heat and of the medians.", "Wavevectors q are in the reciprocal axes of the conventional cell.", "The values leave out spin–orbit coupling.", "The remaining notes are on the crystal's structure and ground state.", "With spin–orbit coupling a gap in r²SCAN is usually too narrow, so it needn't be nearer the real one than the gap without."], "caution": "The crystal's structure or ground state is in some doubt; see the notes after the results.", "values": {"conductivity_W_per_m_K": 3.4, "isotopically_pure_conductivity_W_per_m_K": 3.5, "conductivity_in_100_nm_grains_W_per_m_K": 2.8, "frequency_below_which_heat_is_carried_in_100_nm_grains_cm-1": {"50%": 72, "90%": 155}, "percent_of_heat_by_the_lowest_three_branches_in_100_nm_grains": 51, "lattice_thermal_diffusivity_mm2_per_s": 2.1, "isochoric_heat_capacity_MJ_per_m3_K": 1.63, "heat_carriers": {"median_free_path_nm": 18, "median_speed_km_per_s": 2.4, "median_lifetime_ps": 7.9, "percent_of_heat_capacity_that_carries_half_the_heat": 2.1}, "frequency_below_which_heat_is_carried_cm-1": {"50%": 66, "90%": 142}, "percent_of_heat_by_frequency_cm-1": {"0 to 25": 5, "25 to 50": 24, "50 to 75": 32, "75 to 100": 14, "100 to 125": 10, "125 to 150": 6, "150 to 175": 2, "175 to 200": 1, "200 to 225": 3, "over 225": 3}, "percent_of_heat_by_branch": {"1": 18, "2": 24, "3": 16, "4": 8, "5": 4, "6": 3, "7 to 30": 26}, "modes_that_carry_the_most_heat": [{"branch": 3, "at": "q = (1/9, 1/9, 1/9)", "equivalent_wavevectors": 8, "frequency_cm-1": 36, "speed_km_per_s": 5.2, "lifetime_ps": 21, "percent_of_heat": 6.4}, {"branch": 4, "at": "q = (1/3, 1/9, 1/9)", "equivalent_wavevectors": 24, "frequency_cm-1": 63, "speed_km_per_s": 4.1, "lifetime_ps": 9.9, "percent_of_heat": 4.0}, {"branch": 3, "at": "q = (2/9, 2/9, 0)", "equivalent_wavevectors": 12, "frequency_cm-1": 55, "speed_km_per_s": 4.5, "lifetime_ps": 14, "percent_of_heat": 3.5}, {"branch": 2, "at": "q = (1/3, 1/9, 1/9)", "equivalent_wavevectors": 24, "frequency_cm-1": 42, "speed_km_per_s": 3.0, "lifetime_ps": 14, "percent_of_heat": 2.8}, {"branch": 2, "at": "q = (1/9, 1/9, 1/9)", "equivalent_wavevectors": 8, "frequency_cm-1": 22, "speed_km_per_s": 3.2, "lifetime_ps": 22, "percent_of_heat": 2.4}, {"branch": 1, "at": "q = (1/9, 1/9, 1/9)", "equivalent_wavevectors": 8, "frequency_cm-1": 22, "speed_km_per_s": 3.2, "lifetime_ps": 22, "percent_of_heat": 2.4}, {"branch": 2, "at": "q = (2/9, 2/9, 0)", "equivalent_wavevectors": 12, "frequency_cm-1": 37, "speed_km_per_s": 3.2, "lifetime_ps": 18, "percent_of_heat": 2.2}, {"branch": 2, "at": "q = (4/9, 2/9, 0)", "equivalent_wavevectors": 24, "frequency_cm-1": 55, "speed_km_per_s": 2.7, "lifetime_ps": 15, "percent_of_heat": 2.2}], "heat_capacity_weighted_anharmonic_linewidth_percent_of_frequency": 2.5, "cubic_forces_at_classical_thermal_displacements_percent_of_harmonic": 15, "four_phonon_percent_of_heat_carrying_phonons_scattering": 16, "tunnelling_percent_of_conductivity": 8}, "structure": {"cell": {"a": 9.78}, "sites": [["Ca", "24e", 0.241, 0, 0], ["Sn", "8c", 0.25, 0.25, 0.25], ["N", "4a", 0, 0, 0], ["F", "4b", 0.5, 0.5, 0.5]], "relaxed_in": "r²SCAN", "starting_structure": "a calculated one from the Materials Project"}, "ground_state": {"method": "r²SCAN", "program": "dft", "energy_above_hull_meV_per_atom": 0, "magnetic_order": "none"}, "notes_on_the_results": {"notes": ["The conductivity would be 21% higher without four-phonon scattering, and 1% higher in the relaxation-time approximation.", "Our own correction for the longest sound waves, which phono3py's mesh samples poorly, gives 9% of the conductivity.", "The grains' walls are taken to scatter every phonon. The conductivity in grains includes 0.29 W/(m K) of tunnelling, which was calculated again with the walls' scattering added to the modes' widths.", "Tunnelling isn't calculated again for the mean values without four-phonon scattering and with one isotope of each element, but is held at 0.29 W/(m K).", "By the fitted force constants, the lowest optical mode at Γ is 54 cm⁻¹, with 100% of its kinetic energy on Ca; and the lowest mode of the waves that double the cell, at X, is 58 cm⁻¹, moving the atoms mostly across the wavevector, with 100% of its kinetic energy on Ca. A mode can be low because its atoms are heavy, so these shares needn't show which atom is held most loosely.", "A separate calculation of its harmonic spectrum, by frozen waves, found no imaginary mode at its own wavevectors.", "The remaining notes are on the crystal's structure and ground state.", "In r²SCAN, a gap as narrow as this crystal's is often half the real one, or less."]}, "run_times": {"this_property": ["Drawing of randomly displaced supercells: 1 s on 4 vCPUs (AMD EPYC).", "r²SCAN single point, 41 runs: from 27 s (30 atoms, 24 k-points) to 3.7 min (40 atoms, 32 k-points) on 4 vCPUs, summing to 56 min.", "r²SCAN single point (30 atoms, 50 k-points): 4 s on one H100 GPU.", "r²SCAN single point, 14 runs: from 10 s (30 atoms, 24 k-points) to 43 s (50 atoms, 16 k-points) on 16 vCPUs (AMD EPYC), summing to 5.6 min.", "r²SCAN DFPT permittivity and Born charges with their ground state (10 atoms, 6×6×6 k-mesh, 13×13×13 k-mesh for the density and further k-points of its own for the field's response): 2.4 min on 4 vCPUs (Intel Xeon 6975P-C).", "phono3py and FourPhonon, phonon Boltzmann transport with three-phonon scattering and randomly sampled four-phonon processes, after a fit of force constants to given forces (10 atoms, 729 three-phonon q-points): 50 s on 16 vCPUs (AMD EPYC).", "Together these used 5.6 vCPU-hours and 4 s of an H100."]}}